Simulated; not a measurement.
{"formula": "Cu6IrO8Br", "space_group": "Fm-3m", "property": "band gap and magnetic moments under pressure", "method": {"name": "r²SCAN, from cells of slightly less and more volume with the shape and atoms relaxed, at 0 K", "program": "dft", "known_error": "In our tests of r²SCAN on nine mostly stiff crystals without moments, the gap's dE/d ln V was on average 1.0 eV from the measured one and its dE/dP 7 meV per GPa, though a soft crystal's error per GPa can be many times that, and those tests say nothing of a magnet's slopes."}, "notes": ["The slopes leave out spin–orbit coupling, which can change them.", "The remaining notes are on the crystal's structure and ground state.", "r²SCAN can choose the wrong magnetic order, or give one to a crystal that really has none."], "caution": "Some of these results are doubtful; see the notes after them.", "values": {"gap_slope_with_pressure_meV_per_GPa": 1.1, "gap_slope_with_log_volume_eV": -0.19, "least_direct_gap_slope_with_log_volume_eV": -0.21, "log_moment_slope_with_log_volume": 0.2, "hydrostatic_bulk_modulus_GPa": 175}, "structure": {"cell": {"a": 9.066}, "sites": [["Cu", "24d", 0, 0.25, 0.25], ["Ir", "4a", 0, 0, 0], ["O", "32f", 0.1351, 0.1351, 0.1351], ["Br", "4b", 0.5, 0.5, 0.5]], "relaxed_in": "r²SCAN", "starting_structure": "a calculated one, made by putting other elements into a structure from the Materials Project or the Crystallography Open Database and relaxing it with the learned potential PET-OMat"}, "ground_state": {"method": "r²SCAN", "program": "dft", "energy_above_hull_meV_per_atom": 0, "band_gap_eV": 0.43, "band_gap_with_spin_orbit_eV": 0.41, "magnetic_order": "antiferromagnetic"}, "notes_on_the_results": {"notes": ["With 2% less and more volume (steps of 0.02 in ln V), and the shape and atoms relaxed, in the same magnetic order, the pressure changes by +3.67 and −3.35 GPa, which is a bulk modulus of 175 GPa.", "The r²SCAN gap changes by +4 meV when squeezed and by −4 meV when stretched, so dE/d ln V is −0.19 eV and dE/dP is 1.1 meV per GPa.", "The least direct gap changes by +4 meV when squeezed and by −4 meV when stretched, so its dE/d ln V is −0.21 eV and its dE/dP is 1.2 meV per GPa.", "The integral of the spin density's size, which is 0.29 μB per atom, changes by −0.41% when squeezed and by +0.38% when stretched, so d ln m/d ln V is 0.20.", "A slope of under 1 eV in the volume is within the method's error, so even its sign is unsure.", "The remaining notes are on the crystal's structure and ground state.", "In its magnetic order, a distortion shifts atoms by up to 0.04 Å, which is averaged out in the structure that is given.", "The ground state's band edges weren't searched for again with spin–orbit coupling, so its gap with that may be too wide.", "Without a U, the gap in r²SCAN of a compound with moments on an open d shell can be several times too narrow."]}, "run_times": {"this_property": ["r²SCAN relaxation in a fixed cell, 5 runs (32 atoms, 96 k-points, spin-polarised): from 30 s (1 step) to 2.0 min (5 steps) on 16 vCPUs (Intel Xeon), summing to 6.8 min.", "r²SCAN single point with band energies, 3 runs (32 atoms, 96 k-points, bands at 16 k-points, spin-polarised): 30 to 57 s each on 16 vCPUs (Intel Xeon), summing to 2.3 min.", "Together these used 2.4 vCPU-hours."]}}